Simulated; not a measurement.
{"formula": "SrMg2Sb2", "space_group": "P-3m1", "property": "point defect", "of": {"defect": "Te on Sb's site"}, "method": {"name": "r²SCAN+rVV10 supercell at one k-point, searched from several starting structures in PBEsol, corrected for its size, and set against HSE06's band edges", "program": "VASP 6.6.1, with our DFT code for the band edges and the permittivity, and pydefect 0.10.1 for the correction"}, "notes": ["Charges from +1 to −1 were calculated, in a supercell of 50 atoms whose images lie 11.3 Å apart. There, at one mean-value k-point, away from Γ, VASP relaxed ten defect structures with PBEsol, and then, with r²SCAN+rVV10, the best at each charge that the defect held. A relaxation stops, often at its first step in the second functional, once it is predicted to gain under 4 meV more in the first or 8 meV in the second, and that gain is counted. One that runs out of steps may have up to 50 meV left. The size correction (after Kumagai and Oba) uses a static permittivity of 13.2 to 14.6 by axis.", "Only the nearest neighbours are listed, so longer bonds may be left out.", "The remaining notes are on the crystal's structure and ground state.", "The gap in r²SCAN+rVV10 is typically 20 to 30% too narrow, by our tests.", "With spin–orbit coupling a gap in r²SCAN+rVV10 is usually too narrow, so it needn't be nearer the real one than the gap without."], "caution": "Some of these results are doubtful; see the notes after them.", "values": {"host_band_gap_eV": 1.5, "stable_charges": [1, 0], "transition_levels": [{"charges": "+1/0", "above_valence_band_eV": 1.48, "below_conduction_band_eV": 0.02, "kind": "shallow donor"}], "formation_energy_with_fermi_level_at_valence_band_top_eV": {"+1": -0.62, "0": 0.85}, "formation_energy_with_fermi_level_in_mid_gap_eV": 0.13, "growth_for_these_energies": {"favours_the_defect": "most", "chemical_potentials_from_elements_at_0_K_eV": {"Te": -2.06, "Sb": -1.32}, "in_equilibrium_with": ["elemental Mg", "solid MgTe from the Materials Project", "solid SrTe from the Materials Project"]}}, "structure": {"cell": {"a": 4.708, "c": 7.821}, "sites": [["Sr", "1a", 0, 0, 0], ["Mg", "2d", "1/3", "2/3", 0.3723], ["Sb", "2d", "1/3", "2/3", 0.7429]], "relaxed_in": "r²SCAN+rVV10", "starting_structure": "a measured one from the Crystallography Open Database"}, "ground_state": {"method": "r²SCAN+rVV10", "program": "our DFT code", "energy_above_hull_meV_per_atom": 0, "magnetic_order": "none"}, "notes_on_the_results": {"notes": ["Aligned by the mean electrostatic potential, HSE06's valence-band top lies 0.18 eV below r²SCAN+rVV10's, and its conduction-band bottom 0.04 eV above r²SCAN+rVV10's, whose gap is 1.28 eV with the supercell's settings. These values leave out spin–orbit coupling, which narrows the ground state's gap by 0.21 eV. Unless it is said below, a deep level stays put while those edges move, so its depth changes by that edge's shift.", "The level (+1/0) is shallow: no deeper state of its electron was found by a search that began in PBEsol, and a hydrogen-like model with a calculated band mass of 0.32 free-electron masses binds it by roughly 0.023 eV.", "At a charge of +1, it has 4 Mg at 2.96 Å and 3 Sr at 3.48 Å, where Sb had 4 Mg at 2.86 to 2.90 Å and 3 Sr at 3.38 Å.", "At a charge of −1 the extra electrons spread widely from each of the search's usual starting structures that settled in PBEsol, whose conduction band lies too low. So four distorted starting structures were relaxed again at a k-point where that band lies 0.38 eV higher. None gave a settled structure with those electrons localised in the gap. A DX centre isn't ruled out.", "With the Fermi level less than 0.62 eV above the valence-band top its energy is below zero, so it would form until it had pushed the Fermi level back."], "on_the_method": {"known_error": "Twenty donors' levels were 0.15 eV from measured ones on average, but the seven deeper than 0.1 eV were 0.4 off and the worst 1.4; formation energies were 0.5 eV off for Schottky and Frenkel pairs, nearly all in halides, and a like calculation of neutral oxygen vacancies was 0.8 eV off."}}, "run_times": {"this_property": ["Our DFT code, r²SCAN single point, 2 runs (5 atoms): 5 s (75 k-points) and 7 s (288 k-points) on 4 vCPUs (AMD EPYC).", "Our DFT code, r²SCAN single point with band energies, 2 runs (5 atoms, 75 k-points): 6 s (bands at 22 k-points) and 9 s (bands at 68 k-points) on 4 vCPUs (AMD EPYC).", "Our DFT code, HSE06 single point with band energies (5 atoms, 144 k-points, bands at 1 k-point): 16 s on 16 vCPUs (AMD EPYC).", "Our DFT code, r²SCAN single point with band energies (5 atoms, 144 k-points, bands at 4 k-points): 3 s on 4 vCPUs (AMD EPYC).", "Our DFT code, r²SCAN DFPT Γ-point phonons, permittivity and Born charges with their ground state (5 atoms, 144 k-points, 405-point k-mesh for the density and further k-points of its own for the field's response): 48 s on 16 vCPUs (Intel Xeon).", "pydefect, finite-size charge corrections, 9 runs: 2 to 3 s each on 4 vCPUs (AMD EPYC), summing to 20 s.", "Its runs, timed or not, include those on the perfect crystal, and any on an element, but not those behind its hull of competing phases."]}}